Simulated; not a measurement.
{"formula": "Mg3Ga11", "space_group": "Immm", "property": "optical response and colour of a metal", "method": {"name": "r²SCAN", "program": "dft", "known_error": "In our tests on 21 metals, its reflectance near 633 nm missed the measured one by 4 percentage points in the median, but by 19 to 28 in copper, TiN and AuAl₂, and in an earlier test by 38 in VN."}, "notes": ["The spectrum is that of independent particles, without local fields or spin–orbit coupling. The free electrons' damping isn't calculated, but taken as 0.1 eV. The transitions between bands are smeared by 0.1 eV, and their lifetimes, which would smooth peaks and dips, are left out.", "A reflectance is a flat surface's at normal incidence, and the colour is that of its mirror reflection in daylight. They and ε are means over polarisations. The film is free-standing and has that mean ε, and the sunlight is AM1.5G. The sphere is far smaller than the wavelength, and a value for a range is a mean over photon energy.", "The lowest plasmon is taken as the first energy at which ε₁ rises through zero with an ε₂ under 2, or under 5 if that zero is sharp. The strongest peak of energy loss can lie far higher. Over 8 eV ε₁ often grazes zero, so the plasmon can be many eV wide, and another zero could have counted. Its energy hasn't been tested against measurement."], "caution": "The crystal's structure or ground state is in some doubt; see the notes after the results.", "structure": {"cell": {"a": 4.031, "b": 10.782, "c": 11.869}, "sites": [["Mg", "2a", 0, 0, 0], ["Mg", "4i", 0, 0, 0.3062], ["Ga", "2d", 0.5, 0, 0.5], ["Ga", "4h", 0, 0.1886, 0.5], ["Ga", "8l", 0, 0.2812, 0.15], ["Ga", "8l", 0, 0.3816, 0.3497]], "relaxed_in": "r²SCAN", "starting_structure": "a calculated one from the Alexandria database"}, "values": {"unscreened_plasma_energy_of_free_electrons_eV": 6.72, "least_unscreened_plasma_energy_over_polarisations_eV": 5.69, "polarisation_of_plasmon_and_onset": "along a", "lowest_plasmon_eV": 13.7, "interband_onset_eV": null, "reflectance_percent": {"450 nm": 82, "550 nm": 82, "633 nm": 81, "650 nm": 81}, "permittivity_at_633_nm": {"ε1": -39, "ε2": 40}, "interband_ε2": {"0.5 eV": 162, "0.75 eV": 88, "1 eV": 63, "1.25 eV": 64, "1.5 eV": 62, "2 eV": 36, "3 eV": 13, "5 eV": 2.3}, "plasmonic_quality_−ε1/ε2_at_633_nm": 0.99, "colour_CIELAB": {"L*": 92, "a*": 0, "b*": 0, "C*": 0}, "sunlight_absorbed_by_an_opaque_piece_percent": 19, "daylight_through_a_10_nm_film_percent": 8, "width_of_hyperbolic_range_eV": 0.0, "absorption_of_a_small_sphere_in_water_um2_per_um3": {"400 to 700 nm": 5.1, "700 to 1350 nm": 2.0}, "mean_interband_ε2_from_800_to_2500_nm": 80}, "ground_state": {"method": "r²SCAN", "program": "dft", "energy_above_hull_meV_per_atom": 87, "magnetic_order": "none"}, "notes_on_the_results": {"notes": ["The free electrons' plasma energy is 6.72 eV (7.6 along a, 6.8 along b and 5.7 along c). The plasmon is given for light polarised along a, where the crystal conducts best. With the transitions between bands, the lowest plasmon lies at 13.70 eV, where that polarisation's ε₁ rises through zero and ε₂, with the free electrons' part, is 0.07.", "For light polarised along a, the ε₂ of the transitions between bands is already over 1 at 0.3 eV, the lowest energy that is looked at, so no onset is given. A clear window, in which it stays under 1 just above the plasmon, is looked for only where the plasmon lies under 5 eV.", "At 633 nm, depending on the polarisation, it reflects 77% along a, 87% along b and 81% along c, a contrast of 10 points.", "The absorption of a small sphere of it in water has no strong, clear peak between 0.5 and 5 eV, but rises to 44 μm² per μm³ by 5 eV. The sphere's plasmon needs ε₁ near −3.5 and a small ε₂.", "The remaining notes are on the crystal's structure and ground state.", "The crystal's relaxation moved far from the starting structure."]}, "run_times": {"this_property": ["r²SCAN single point with independent-particle optics (14 atoms, 288 k-points, 144-point k-mesh for the optics, 165 bands, k·p interpolation between the k-points): 71 s on 16 vCPUs (AMD EPYC)."]}}